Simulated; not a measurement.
{"formula": "CaPt4In", "space_group": "F-43m", "property": "relaxed structure and formation energy", "method": {"name": "r²SCAN", "program": "our DFT code", "known_error": "On alloys and other crystals with few anions or none in our tests, it missed measured formation enthalpies by 0.05 eV per atom and volumes by 1.5% on average. Its competing phases and elements may have used any of our builds. Put on one zero, their energies agreed within 0.13 meV per atom in nine of ten, but about one magnetic run in fifty ended in another state."}, "notes": ["A learned potential took the relaxation's first steps, and DFT finished it. No distortion of lower symmetry was looked for, except any that an order of spins or orbitals brings, so the crystal may be unstable against one.", "The values with spin–orbit coupling rest on a further run, with no atom moved. All the others leave it out. In our tests on six compounds, our DFT code and VASP differed by 0.01 eV per atom on average in the coupling's effect on the formation energy.", "The hull is built from a list of measured and predicted phases of these elements, in the same method. Most of those were relaxed by a learned potential and then loosely by DFT, which in a few left the potential's cell as it was.", "In our tests the cohesive energies of 22 transition metals missed by 0.4 eV per atom on average, and a compound carries its elements' errors in proportion.", "The states at the Fermi level are averaged over about 0.1 eV.", "The formation energy is relative to fcc Ca, fcc Pt and tetragonal In.", "Our list of phases has no other structure of this formula, so none was compared."], "structure": {"cell": {"a": 7.593}, "sites": [["Ca", "4a", 0, 0, 0], ["Pt", "16e", 0.6246, 0.6246, 0.6246], ["In", "4c", 0.25, 0.25, 0.25]], "relaxed_in": "r²SCAN", "before_relaxation": {"source": "a calculated one from the Alexandria database", "space_group": "F-43m", "cell": {"a": 7.656}, "sites": [["Ca", "4a", 0, 0, 0], ["Pt", "16e", 0.6246, 0.6246, 0.6246], ["In", "4c", 0.25, 0.25, 0.25]]}}, "values": {"formation_energy_eV_per_atom": -0.733, "energy_above_hull_meV_per_atom": 41, "cohesive_energy_eV_per_atom": 5.27, "band_gap_eV": 0.0, "states_at_fermi_level_per_eV_per_atom": 0.35, "unenhanced_sommerfeld_coefficient_mJ_per_K2_per_mol_of_atoms": 0.82, "density_g_per_cm3": 14.19, "volume_Å3_per_atom": 18.24, "magnetic_order": "none", "formation_energy_with_spin_orbit_eV_per_atom": -0.704, "band_gap_with_spin_orbit_eV": 0.0, "states_at_fermi_level_with_spin_orbit_per_eV_per_atom": 0.39, "dimensions_of_bonding": 3, "is_polar": false, "nearest_neighbours_Å": {"Pt–Pt": 2.68, "Ca–Pt": 3.15, "Pt–In": 3.15}, "neighbours": {"Ca": "12 Pt at 3.15 Å and 4 In at 3.29 Å", "Pt": "6 Pt (3 at 2.68 and 3 at 2.69 Å), 3 In at 3.15 Å and 3 Ca at 3.15 Å [icosahedron]", "In": "12 Pt at 3.15 Å and 4 Ca at 3.29 Å"}, "lowest_mixture_of_other_formulas": [{"formula": "Pt3In2", "space_group": "P6_3/mmc", "share_of_atoms": 0.417, "formation_energy_eV_per_atom": -0.583, "structure_is_from": "the Materials Project"}, {"formula": "CaPt3", "space_group": "R-3m", "share_of_atoms": 0.333, "formation_energy_eV_per_atom": -0.824, "structure_is_by_analogy": true}, {"formula": "CaPt2", "space_group": "Fd-3m", "share_of_atoms": 0.25, "formation_energy_eV_per_atom": -1.024, "structure_is_from": "the Materials Project"}], "energy_above_that_mixture_meV_per_atom": 41}, "notes_on_the_results": {"notes": ["No lower state came from starting with parallel spins."]}, "run_times": {"relaxation_and_ground_state": ["The learned potential PET-MAD, first guess at the structure, which DFT may not use (6 atoms): 11 s on 4 vCPUs (AMD EPYC).", "Our DFT code, r²SCAN single point, 5 runs (6 atoms): from 5 s (7×7×7 k-mesh, light settings) to 10 s (7×7×7 k-mesh, spin-polarised, light settings) on 4 vCPUs (AMD EPYC), summing to 39 s.", "Our DFT code, r²SCAN relaxation (6 atoms, 7×7×7 k-mesh, 4 steps): 9 s on 4 vCPUs (AMD EPYC).", "Our DFT code, r²SCAN single point with band energies (6 atoms, 432 k-points, bands at 72 k-points): 12 s on 4 vCPUs (AMD EPYC).", "Our DFT code, r²SCAN single point with density of states (6 atoms, 6×6×6 k-mesh, 12×12×12 k-mesh for the density of states): 15 s on 4 vCPUs (AMD EPYC).", "Our DFT code, r²SCAN+SOC single point with density of states (6 atoms, 6×6×6 k-mesh, 12×12×12 k-mesh for the density of states): 13 s on 16 vCPUs (AMD EPYC).", "Together these used 9.2 vCPU-minutes."]}}